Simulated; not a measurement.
{"formula": "Dy5Au2Sb", "space_group": "I4/mcm", "property": "plasma frequency and Fermi velocity", "method": {"name": "r²SCAN", "program": "Our DFT code and BoltzTraP2 26.3.1", "known_error": "In our tests on 28 metals, its plasma frequencies missed the measured ones by 13% in the median and were mostly too high, most of all in the magnets Fe and FeSn, at 1.7 and 2.6 times the measured."}, "notes": ["BoltzTraP2 interpolated the bands from 2266 irreducible k-points. The sums over the Fermi surface are at 300 K, without spin–orbit coupling. The plasma frequency is Drude's, unscreened. All electrons are taken to have one mean free path λ, which isn't calculated. Correlations that make electrons heavier are left out.", "The remaining notes are on the crystal's structure and ground state.", "Dy is calculated as trivalent, with its 4f electrons held in the core, so their moment and levels are left out. Its PAW file is pslibrary's, regenerated with an added f projector that was set by agreement with VASP.", "The ground state's values with spin–orbit coupling are our DFT code's without it, plus the changes that VASP finds in r²SCAN, since our DFT code can't add it with our PAW files that hold 4f electrons in the core."], "structure": {"cell": {"a": 8.041, "c": 12.94}, "sites": [["Dy", "4c", 0, 0, 0], ["Dy", "16l", 0.1556, 0.6556, 0.142], ["Au", "8h", 0.363, 0.863, 0], ["Sb", "4a", 0, 0, 0.25]], "relaxed_in": "r²SCAN", "starting_structure": "a calculated one from the Materials Project"}, "values": {"plasma_frequency_eV": 2.27, "rms_fermi_velocity_1e5_m_per_s": 2.57, "resistivity_times_mean_free_path_1e-16_ohm_m2": 26.4, "lowest_plasma_frequency_eV": 2.09, "highest_plasma_frequency_eV": 2.59, "resistivity_times_mean_free_path_along_best_axis_1e-16_ohm_m2": 21.7, "resistivity_times_mean_free_path_along_worst_axis_1e-16_ohm_m2": 29.6}, "ground_state": {"method": "r²SCAN", "program": "our DFT code", "energy_above_hull_meV_per_atom": 10, "magnetic_order_without_4f_moments": "none"}, "notes_on_the_results": {"notes": ["The plasma frequency is 2.09 eV in the ab plane and 2.59 along c, with a root mean square of 2.27. On their own k-mesh, these sums have 0.78 states per eV and atom at the Fermi level.", "The resistivity times λ is 29.6 × 10⁻¹⁶ Ω m² in the ab plane and 21.7 along c, with a harmonic mean of 26.4."]}, "run_times": {"this_property": ["Our DFT code, r²SCAN single point with band energies, 12 runs (16 atoms, 5×5×5 k-mesh): from 14 s (bands at 27 k-points) to 89 s (bands at 1,133 k-points) on 16 vCPUs (AMD EPYC), summing to 9.3 min.", "BoltzTraP2, band interpolation and Boltzmann transport, 6 runs (16 atoms, 10 bands): from 3 s (27 irreducible k-points) to 41 s (2,266 irreducible k-points) on 4 vCPUs (AMD EPYC), summing to 66 s.", "Together these used 2.6 vCPU-hours."]}}